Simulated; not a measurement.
{"subject": "A step of wet etching: the Si–H bond of SiH–H on an edge of a ten-atom cage cut from silicon and capped with H, as on a (100) face, attacked in water by H₂O₂, as an oxidant, with 3 further water molecules", "context": "The cluster is a free molecule that stands for one site of silicon, with no lattice to hold it. The etchant is met in peroxide baths. Clusters and etchants are crossed systematically, so this needn't be a workable etch, and one step's rate isn't a film's etch rate.", "cluster_smiles": "[SiH2]1[SiH]2[SiH2][SiH]3[SiH2][SiH]1[SiH2][SiH]([SiH2]2)[SiH:1]3[H:2]", "etchant_smiles": "[OH:3][OH:4]", "numbered_atoms": "1 is the centre, 2 leaves it, and 3 or an atom like it attacks, and parts from 4. Protons on N, O, S and halogens are free to move, so the names are of the starting forms.", "total_charge": 0, "method": {"search": "A learned potential (OrbMol-v2), with a correction for the solvent that we fitted to DFT, searched at random for the complexes, intermediates and saddles, with protons passing directly or by way of the other molecules. It kept only paths on which the named etchant breaks the named bond, though a water may bind the centre too, and which leave the cluster's other bonds whole. So an attack by another of the molecules, on another bond or on a capping group may be faster. Most of that search ran on a quicker network that we taught to copy the potential, which then refined the lowest. All structures are closed shells, so no path by way of radicals, or of the solid's own electrons and holes, was searched.", "structures_and_vibrations": "B3LYP-D4 in PySCF, in a C-PCM continuum of water with SMD's radii (but at least 2 Å for metals), then converged the lowest candidates, followed each saddle downhill to both its ends by relaxations in short steps, and gave the vibrations, by differences of its forces. Its basis is def2-SVP on H to F, and def2-TZVP on heavier atoms without the main groups' f functions, with diffuse functions on N, chalcogens and halogens. Every structure, vibration and energy here is from DFT or beyond. ", "energies": "Final energies are single points by PySCF, in the def2-TZVPD basis with density fitting, in SMD's continuum of water at 25 °C, with SMD18's radii for Br and I and at least 2 Å for each metal. Elements past Kr have def2's scalar-relativistic core potentials, and there is no other relativity, no spin–orbit coupling and no counterpoise correction. The second continuum is C-PCM, with 1.2 times the van der Waals radii (1.32 Å for H, and at least 2.4 Å for metals) and no surface tensions. The values in a vacuum are on the same structures. There most ions with two or more negative charges don't bind their last electrons, which only the basis holds in. CCSD(T) is a composite estimate of its basis limit in a vacuum, with ωB97M-V's solvation energy added: Hartree–Fock in quadruple zeta, MP2's correlation extrapolated from triple and quadruple zeta (both by PySCF), and Psi4's DLPNO-CCSD(T) less its local MP2 in triple zeta, with its normal cut-offs, but for a tight one on pairs and looser ones on triples. The bases are jun-cc-pV(n+d)Z for H, B to F and Al to Cl, cc-pwCVnZ for the d block, and aug-cc-pwCVnZ less its highest diffuse shell for the heavier p block, with core potentials from Cu on. The d block's outer cores and the heavier p block's d shells are correlated, and other cores are frozen. On 14 small reactions of ours, the local approximation was 0.014 eV (0.6% of their mean size) from canonical CCSD(T) on average, and at most 0.04 eV (3%), and bound every complex a little too weakly.", "charges_and_bond_orders": "Charges, Wiberg's bond orders (both in intrinsic atomic orbitals) and frontier levels are ωB97M-V's in SMD. Atoms are numbered by their lines in that point's own structure, and angles are in degrees.", "free_energies": "A free energy adds to each method's energy the zero-point and thermal terms of a rigid rotor and harmonic oscillator, with Grimme's free-rotor entropy for soft modes, at 1 mol/L. Each state is the lowest arrangement that was found for it, with no symmetry number or entropy of conformers, so values are for one bond. Changes of conformer and of hydrogen bonds, the moves of protons away from an intermediate's centre or within the reactants' and products' complexes, and a metal's uptake of water are all taken to be fast.", "barriers_and_rates": "The barrier is the largest rise in free energy along the path, from the separate reactants, their complex, or any intermediate that is reached before that rise's top. B3LYP-D4, with estimated thermal terms, judges which minima off the path are so reached. But where such a minimum seemed deep enough to raise the barrier, and its way in lay within about 30 kJ/mol of that top, ωB97M-V at 25 °C settles it for all methods. Every method's barrier is along the path that is lowest by ωB97M-V, which needn't be its own lowest. Rates are Eyring's, with no tunnelling or recrossing. The continuum is that of pure water at 25 °C at every temperature, which is a rough stand-in for a hot or concentrated bath, and its own entropy is counted in the energy. Bringing molecules together costs a gas's entropy here, so a barrier from the separate reactants probably grows too fast with temperature, by roughly 15 kJ/mol in 100 K, and these rates give no reliable activation energy."}, "known_errors": "These calculations missed their check against measurements, in every method. On 31 measured rates of molecules in water, ωB97M-V's barriers are 13 kJ/mol (17%) off on average, which is over a hundredfold in rate. It orders 49 of 53 clearly different pairs of molecules' rates rightly, but its differences are about as far off as the measured ones are large. Against 19 etch rates of Si, Ge and their compounds, each taken as one site's barrier, it's 27 kJ/mol (30%) off, and orders only 16 of 21 clear pairs rightly, so it doesn't predict selectivities. Its 22 activation energies are 30 kJ/mol (51%) too low on average. No molecule tested an oxidation, fluoride's attack on Si, or any bond of Si or Ge but Si–O, and nothing tested HfO₂, ZrO₂, a low-k film or any III–V compound but AlN. For Si–Si and Si–H bonds, ωB97M-V's barriers are 4 kJ/mol (5%) off on average against five etch rates of silicon, in baths with no oxidant. In our oxidations by peroxides, ωB97M-V is on average 14 kJ/mol (about 12% of the barrier) above CCSD(T) at 100 highest saddles whose O–O is over 1.7 Å, by up to 49, but on average level with it at 292 shorter ones. So a barrier with a long O–O is probably too high, and its choice between two mechanisms with unlike O–O lengths is unreliable. The products' complex is the lowest oxidised form that was found, which may lie further steps beyond the last saddle. In our own tests, three new searches in place of the one, with an earlier and less thorough way of following them up, moved 102 barriers by 4 kJ/mol (6%) on average, 13 of them by over 10, and by at most 26. Converging and vibrating the structures again in a triple-zeta basis on every atom moved 21 smaller cases' barriers by 1.2 kJ/mol (1.4%) on average, and by at most 4. The forces leave out the grid's response. Adding it, on a finer grid, moved 34 structures' free energies by 0.3 kJ/mol on average (0.4% of a typical barrier), and by at most 3.", "separate_reactants": {"about": "The zero of every level is the cluster alone at 1 mol/L, and the etchant together with its waters at 1 mol/L, each in the continuum.", "cluster": {"centre": "Si10", "centre's_charge": 0.24, "centre's_neighbours": [{"atoms": "Si10–H25", "group": "H, which leaves", "length_ang": 1.49, "bond_order": 0.96, "charge": -0.1}, {"atoms": "Si10–Si4", "group": "SiH(Si)(Si)", "length_ang": 2.348, "bond_order": 0.99, "charge": 0.03, "angle_from_the_leaving_atom": 110}, {"atoms": "Si10–Si8", "group": "SiH(Si)(Si)", "length_ang": 2.347, "bond_order": 0.99, "charge": 0.03, "angle_from_the_leaving_atom": 110}, {"atoms": "Si10–H26", "group": "H", "length_ang": 1.49, "bond_order": 0.96, "charge": -0.1, "angle_from_the_leaving_atom": 108}], "highest_filled_eV": -9.508, "lowest_empty_eV": 0.382}, "etchant_with_its_waters": {"molecules": "H₂O₂ + 3 H₂O", "highest_filled_eV": -10.452}}, "mechanism": "oxidation in several steps", "lowest_path_found": [{"point": "the reactants' complex", "molecules": "Si₁₀H₁₆ + H₂O₂ + 3 H₂O", "free_energy_at_25_C_kJ_per_mol": {"ωB97M-V": 29.4, "PBE0-D3(BJ)": 28.5, "r²SCAN-D4": 30.1, "LC-ωPBE-D3(BJ)": 29.1, "ωB97M-V in C-PCM": 38.8}, "energy_without_thermal_terms_by_ωB97M-V_kJ_per_mol": -23.9, "centre": "Si10", "centre's_charge": 0.24, "centre's_neighbours": [{"atoms": "Si10–H11", "group": "H, which leaves", "length_ang": 1.49, "bond_order": 0.96, "charge": -0.1}, {"atoms": "Si10–Si4", "group": "SiH(Si)(Si)", "length_ang": 2.346, "bond_order": 0.99, "charge": 0.03, "angle_from_the_leaving_atom": 110}, {"atoms": "Si10–Si8", "group": "SiH(Si)(Si)", "length_ang": 2.347, "bond_order": 0.99, "charge": 0.03, "angle_from_the_leaving_atom": 110}, {"atoms": "Si10–H31", "group": "H", "length_ang": 1.489, "bond_order": 0.96, "charge": -0.11, "angle_from_the_leaving_atom": 108}]}, {"point": "saddle 1", "what": "Between the two ends of its descents, Si10–O13 forms, H37 moves from O13 to O15 and H39 moves from O15 to O16.", "unstable_mode_per_cm": "437i", "that_mode_mostly_changes": ["O15–H39", "O16–H39"], "free_energy_at_25_C_kJ_per_mol": {"ωB97M-V": 101.5, "PBE0-D3(BJ)": 93.7, "r²SCAN-D4": 83.1, "LC-ωPBE-D3(BJ)": 106.1, "ωB97M-V in C-PCM": 109.5}, "energy_without_thermal_terms_by_ωB97M-V_kJ_per_mol": 53.9, "note": "By ωB97M-V, with the thermal terms, it lies under a neighbouring minimum, and so is no barrier from that side.", "centre": "Si10", "centre's_charge": 0.47, "centre's_neighbours": [{"atoms": "Si10–H11", "group": "H, which leaves", "length_ang": 1.498, "bond_order": 0.88, "charge": -0.16}, {"atoms": "Si10–Si4", "group": "SiH(Si)(Si)", "length_ang": 2.459, "bond_order": 0.8, "charge": -0.07, "angle_from_the_leaving_atom": 91}, {"atoms": "Si10–Si8", "group": "SiH(Si)(Si)", "length_ang": 2.354, "bond_order": 0.95, "charge": 0.01, "angle_from_the_leaving_atom": 118}, {"atoms": "Si10–O13", "group": "O(O)", "length_ang": 2.005, "bond_order": 0.3, "charge": -0.5, "hydrogen_bonds_accepted": 2, "angle_from_the_leaving_atom": 79}, {"atoms": "Si10–H31", "group": "H", "length_ang": 1.494, "bond_order": 0.91, "charge": -0.15, "angle_from_the_leaving_atom": 122}], "other_changing_bonds": [{"atoms": "O13–H37", "length_ang": 1.568, "bond_order": 0.17}, {"atoms": "O15–H37", "length_ang": 1.023, "bond_order": 0.67}, {"atoms": "O15–H39", "length_ang": 1.261, "bond_order": 0.37}, {"atoms": "O16–H39", "length_ang": 1.164, "bond_order": 0.47}]}, {"point": "intermediate 1", "what": "an adduct", "molecules": "Si₁₀H₁₇O₂⁻ + H₃O⁺ + 2 H₂O", "free_energy_at_25_C_kJ_per_mol": {"ωB97M-V": 103.2, "PBE0-D3(BJ)": 96.3, "r²SCAN-D4": 87.0, "LC-ωPBE-D3(BJ)": 110.0, "ωB97M-V in C-PCM": 111.2}, "energy_without_thermal_terms_by_ωB97M-V_kJ_per_mol": 49.4, "centre": "Si10", "centre's_charge": 0.52, "centre's_neighbours": [{"atoms": "Si10–H11", "group": "H, which leaves", "length_ang": 1.494, "bond_order": 0.9, "charge": -0.16}, {"atoms": "Si10–Si4", "group": "SiH(Si)(Si)", "length_ang": 2.486, "bond_order": 0.77, "charge": -0.09, "angle_from_the_leaving_atom": 92}, {"atoms": "Si10–Si8", "group": "SiH(Si)(Si)", "length_ang": 2.356, "bond_order": 0.94, "charge": -0.01, "angle_from_the_leaving_atom": 118}, {"atoms": "Si10–O12", "group": "O(O)", "length_ang": 1.933, "bond_order": 0.35, "charge": -0.54, "hydrogen_bonds_accepted": 1, "angle_from_the_leaving_atom": 89}, {"atoms": "Si10–H31", "group": "H", "length_ang": 1.501, "bond_order": 0.87, "charge": -0.17, "angle_from_the_leaving_atom": 123}]}, {"point": "saddle 2", "what": "Between the two ends of its descents, H11–O12 forms, Si10–H11 breaks and O12–O13 breaks.", "unstable_mode_per_cm": "544i", "that_mode_mostly_changes": ["H11–O12", "O12–O13"], "free_energy_at_25_C_kJ_per_mol": {"ωB97M-V": 137.2, "PBE0-D3(BJ)": 123.1, "r²SCAN-D4": 94.2, "LC-ωPBE-D3(BJ)": 158.4, "ωB97M-V in C-PCM": 142.9}, "energy_without_thermal_terms_by_ωB97M-V_kJ_per_mol": 89.6, "centre": "Si10", "centre's_charge": 0.55, "centre's_neighbours": [{"atoms": "Si10–H11", "group": "H, which leaves", "length_ang": 1.55, "bond_order": 0.7, "charge": -0.12}, {"atoms": "Si10–Si4", "group": "SiH(Si)(Si)", "length_ang": 2.354, "bond_order": 0.94, "charge": -0.01, "angle_from_the_leaving_atom": 120}, {"atoms": "Si10–Si8", "group": "SiH(Si)(Si)", "length_ang": 2.434, "bond_order": 0.82, "charge": -0.05, "angle_from_the_leaving_atom": 89}, {"atoms": "Si10–O12", "group": "O(O)", "length_ang": 1.845, "bond_order": 0.42, "charge": -0.53, "hydrogen_bonds_accepted": 1, "angle_from_the_leaving_atom": 64}, {"atoms": "Si10–H31", "group": "H", "length_ang": 1.495, "bond_order": 0.9, "charge": -0.16, "angle_from_the_leaving_atom": 125}], "other_changing_bonds": [{"atoms": "H11–O12", "length_ang": 1.817, "bond_order": 0.15}, {"atoms": "O12–O13", "length_ang": 1.642, "bond_order": 0.76}]}, {"point": "the products' complex", "molecules": "Si₁₀H₁₆O + 4 H₂O", "free_energy_at_25_C_kJ_per_mol": {"ωB97M-V": -388.4, "PBE0-D3(BJ)": -389.2, "r²SCAN-D4": -389.1, "LC-ωPBE-D3(BJ)": -390.4, "ωB97M-V in C-PCM": -385.6}, "energy_without_thermal_terms_by_ωB97M-V_kJ_per_mol": -450.0, "centre": "Si10", "centre's_charge": 0.73, "centre's_neighbours": [{"atoms": "Si10–H11", "group": "H(O), which leaves", "length_ang": 2.327, "bond_order": 0, "charge": 0.38}, {"atoms": "Si10–Si4", "group": "SiH(Si)(Si)", "length_ang": 2.353, "bond_order": 0.94, "charge": -0.03}, {"atoms": "Si10–Si8", "group": "SiH(Si)(Si)", "length_ang": 2.353, "bond_order": 0.95, "charge": -0.01}, {"atoms": "Si10–O13", "group": "OH", "length_ang": 1.666, "bond_order": 0.76, "charge": -0.89, "hydrogen_bonds_accepted": 1}, {"atoms": "Si10–H31", "group": "H", "length_ang": 1.488, "bond_order": 0.93, "charge": -0.13}], "imaginary_modes_counted_as_real_per_cm": ["12i"]}], "barrier": {"at_25_C_kJ_per_mol": {"ωB97M-V": 137.2, "PBE0-D3(BJ)": 123.1, "r²SCAN-D4": 94.2, "LC-ωPBE-D3(BJ)": 158.4, "ωB97M-V in C-PCM": 142.9}, "range_over_the_methods_kJ_per_mol": 64.2, "that_range_as_percent_of_ωB97M-V's_barrier": 47, "by_ωB97M-V_it_runs": "from the separate reactants to saddle 2", "its_parts_by_ωB97M-V_kJ_per_mol": {"energy_in_a_vacuum": 58.9, "the_continuum": 30.7, "zero_point_energy": -4.0, "thermal_enthalpy": 1.7, "minus_T_times_entropy": 49.9}, "the_same_rise_by_the_structures'_B3LYP-D4_kJ_per_mol": 137.0}, "rates": [{"celsius": 25, "barrier_by_ωB97M-V_kJ_per_mol": 137.2, "log10_of_the_rate_per_second_with_1_mol_per_L_of_etchant": {"ωB97M-V": -11.2, "PBE0-D3(BJ)": -8.8, "r²SCAN-D4": -3.7, "LC-ωPBE-D3(BJ)": -14.9, "ωB97M-V in C-PCM": -12.2}, "log10_of_the_dilute_rate_constant_from_the_separate_reactants_by_ωB97M-V_L_per_mol_s": -11.2}, {"celsius": 80, "barrier_by_ωB97M-V_kJ_per_mol": 147.4, "log10_of_the_rate_per_second_with_1_mol_per_L_of_etchant": {"ωB97M-V": -8.9, "PBE0-D3(BJ)": -6.9, "r²SCAN-D4": -2.6, "LC-ωPBE-D3(BJ)": -12.1, "ωB97M-V in C-PCM": -9.8}}], "another_path": {"mechanism": "oxidation in one step", "points": ["the reactants' complex", {"point": "saddle 3", "what": "Between the two ends of its descents, Si10–O12 forms, H11–O12 forms, Si10–H11 breaks, O12–O13 breaks, H32 moves from O12 to O14, H35 moves from O14 to O16, H36 moves from O15 to O13 and H39 moves from O16 to O15.", "unstable_mode_per_cm": "836i", "that_mode_mostly_changes": ["H11–O12", "Si10–H11"], "free_energy_at_25_C_kJ_per_mol": {"ωB97M-V": 177.5, "PBE0-D3(BJ)": 137.9, "r²SCAN-D4": 96.5, "LC-ωPBE-D3(BJ)": 200.4, "ωB97M-V in C-PCM": 181.1}, "energy_without_thermal_terms_by_ωB97M-V_kJ_per_mol": 133.7, "centre": "Si10", "centre's_charge": 0.28, "centre's_neighbours": [{"atoms": "Si10–H11", "group": "H, which leaves", "length_ang": 1.634, "bond_order": 0.56, "charge": 0.05}, {"atoms": "Si10–Si4", "group": "SiH(Si)(Si)", "length_ang": 2.342, "bond_order": 0.98, "charge": 0.05, "angle_from_the_leaving_atom": 102}, {"atoms": "Si10–Si8", "group": "SiH(Si)(Si)", "length_ang": 2.338, "bond_order": 0.99, "charge": 0.04, "angle_from_the_leaving_atom": 106}, {"atoms": "Si10–O12", "group": "OH(O)", "length_ang": 2.865, "bond_order": 0.13, "charge": -0.48, "hydrogen_bonds_accepted": 0, "angle_from_the_leaving_atom": 9}, {"atoms": "Si10–H31", "group": "H", "length_ang": 1.487, "bond_order": 0.96, "charge": -0.08, "angle_from_the_leaving_atom": 106}], "other_changing_bonds": [{"atoms": "H11–O12", "length_ang": 1.279, "bond_order": 0.36}, {"atoms": "O12–O13", "length_ang": 1.827, "bond_order": 0.57}]}, "the products' complex"], "barrier_at_25_C_kJ_per_mol": {"ωB97M-V": 177.5, "PBE0-D3(BJ)": 137.9, "r²SCAN-D4": 96.5, "LC-ωPBE-D3(BJ)": 200.4, "ωB97M-V in C-PCM": 181.1}}, "net_reaction": {"about": "That bond's reaction with the neutral reagent, between separate molecules in the continuum with no explicit water, each at 1 mol/L but for water, which is pure. The path's own products may differ from these, as by taking up water. Against eight measured equilibria, ωB97M-V's net reactions are 28 kJ/mol (109%) too favourable for the four in which HF replaces a borate's OH, and 6 (47%) off on average for the rest.", "smiles": "OO + [SiH2]1[SiH]2[SiH2][SiH]3[SiH2][SiH]1[SiH2][SiH]([SiH2]2)[SiH2]3 >> O + O[SiH]1[SiH]2[SiH2][SiH]3[SiH2][SiH]([SiH2]2)[SiH2][SiH]1[SiH2]3", "free_energy_at_25_C_kJ_per_mol": {"ωB97M-V": -401.6, "PBE0-D3(BJ)": -395.0, "r²SCAN-D4": -397.4, "LC-ωPBE-D3(BJ)": -402.0, "CCSD(T)": -411.4, "ωB97M-V in C-PCM": -399.1}, "energy_without_thermal_terms_by_ωB97M-V_kJ_per_mol": -419.6}, "starts_in_the_search": 8093, "series": ["Si–H on cages cut from silicon, in which what changes is the site", "SiH–H on an edge of a ten-atom cage cut from silicon and capped with H, as on a (100) face with each etchant"], "structures_ang": {"the separate cluster": ["Si 2.608 -0.470 -0.555", "Si 1.339 -1.629 1.045", "Si -0.480 -2.666 -0.016", "Si -1.821 -1.046 -1.058", "Si -0.543 0.114 -2.649", "Si 1.279 1.159 -1.601", "Si 0.479 2.664 0.014", "Si -0.793 1.516 1.619", "Si 0.545 -0.113 2.651", "Si -2.605 0.468 0.556", "H 3.126 -1.426 -1.574", "H 3.776 0.179 0.103", "H 2.189 -2.660 1.708", "H -1.287 -3.418 0.986", "H 0.016 -3.638 -1.030", "H -2.979 -1.706 -1.727", "H -0.052 -0.833 -3.688", "H -1.392 1.138 -3.322", "H 2.089 1.896 -2.615", "H -0.364 3.701 -0.643", "H 1.624 3.352 0.674", "H -1.299 2.478 2.642", "H -0.253 -0.840 3.678", "H 1.694 0.539 3.339", "H -3.433 -0.253 1.562", "H -3.466 1.494 -0.097"], "the reactants' complex": ["Si -0.507 -2.560 2.808", "Si 0.318 -0.739 4.039", "Si -0.961 1.173 3.567", "Si -0.861 1.649 1.270", "Si -1.711 -0.192 0.089", "Si -0.398 -2.091 0.509", "Si 1.848 -1.713 -0.058", "Si 2.669 0.137 1.131", "Si 2.548 -0.334 3.428", "Si 1.373 2.039 0.669", "H 1.901 3.200 1.438", "O -0.803 -1.305 -4.722", "O -0.139 -1.552 -3.464", "O -0.865 2.419 -3.124", "O 1.275 0.729 -3.355", "O -2.724 0.496 -3.936", "H -1.918 -2.833 3.202", "H 0.295 -3.777 3.116", "H 0.244 -1.044 5.497", "H -0.441 2.329 4.350", "H -2.376 0.947 3.973", "H -1.682 2.860 0.971", "H -3.106 -0.459 0.541", "H -1.754 0.105 -1.365", "H -0.927 -3.252 -0.264", "H 2.649 -2.918 0.299", "H 1.992 -1.489 -1.521", "H 4.088 0.392 0.746", "H 3.084 0.815 4.211", "H 3.383 -1.527 3.741", "H 1.464 2.373 -0.780", "H -1.545 -0.701 -4.462", "H 0.451 -0.750 -3.374", "H -1.586 1.795 -3.368", "H -1.041 2.655 -2.200", "H 1.836 0.801 -2.568", "H 0.553 1.393 -3.221", "H -3.263 0.175 -3.194", "H -3.362 0.752 -4.621"], "saddle 1": ["Si -3.008 3.281 -1.152", "Si -2.354 1.296 -2.221", "Si -0.142 1.520 -2.968", "Si 1.256 1.804 -1.103", "Si 0.666 3.899 -0.222", "Si -1.525 3.770 0.601", "Si -1.572 2.005 2.143", "Si -0.973 -0.038 1.153", "Si -2.421 -0.445 -0.651", "Si 1.258 -0.133 0.411", "H 1.592 -1.057 -0.720", "O 1.515 -1.737 2.843", "O 1.541 -1.855 1.399", "O 3.561 -3.469 0.681", "O 0.011 -3.822 0.716", "O 1.824 -5.170 -0.148", "H -4.396 3.147 -0.623", "H -3.017 4.404 -2.133", "H -3.293 1.006 -3.345", "H 0.223 0.279 -3.715", "H -0.069 2.640 -3.953", "H 2.633 1.994 -1.679", "H 0.761 5.007 -1.219", "H 1.563 4.275 0.911", "H -1.943 5.039 1.269", "H -2.941 1.875 2.723", "H -0.649 2.310 3.274", "H -1.269 -1.099 2.163", "H -2.042 -1.732 -1.305", "H -3.816 -0.611 -0.149", "H 2.319 0.436 1.295", "H 2.363 -1.297 3.036", "H 2.883 -2.788 0.958", "H 2.611 -4.575 0.135", "H 4.085 -3.047 -0.017", "H -0.583 -3.517 0.010", "H 0.544 -3.004 1.021", "H 1.903 -6.009 0.338", "H 0.899 -4.581 0.242"], "intermediate 1": ["Si 2.932 2.917 1.182", "Si 0.888 3.294 0.092", "Si -0.845 3.236 1.670", "Si -0.944 1.080 2.598", "Si 1.036 0.904 3.848", "Si 2.846 0.888 2.359", "Si 2.449 -0.845 0.831", "Si 0.447 -0.538 -0.358", "Si 0.532 1.548 -1.433", "Si -1.508 -0.690 0.946", "H -1.563 -1.740 2.008", "O -2.339 -1.930 -0.284", "O -1.642 -3.203 -0.352", "O -0.588 -4.019 -2.727", "O -2.694 -0.890 -2.662", "O -1.178 -2.050 -4.198", "H 3.215 4.036 2.126", "H 4.048 2.887 0.192", "H 0.946 4.601 -0.631", "H -2.119 3.566 0.962", "H -0.630 4.327 2.668", "H -2.038 1.172 3.629", "H 1.074 -0.372 4.624", "H 1.222 2.002 4.844", "H 4.147 0.661 3.058", "H 3.577 -0.933 -0.142", "H 2.410 -2.147 1.559", "H 0.467 -1.551 -1.456", "H -0.751 1.773 -2.165", "H 1.616 1.546 -2.460", "H -2.709 0.113 0.537", "H -2.449 0.045 -2.567", "H -2.275 -3.815 0.061", "H 0.368 -4.091 -2.577", "H -0.969 -3.731 -1.857", "H -1.865 -1.496 -3.542", "H -2.551 -1.310 -1.750", "H -1.670 -2.354 -4.980", "H -0.893 -2.890 -3.652"], "saddle 2": ["Si -2.772 0.430 -3.537", "Si -3.289 0.240 -1.255", "Si -1.890 1.678 -0.039", "Si 0.367 1.109 -0.352", "Si 0.845 1.255 -2.647", "Si -0.532 -0.169 -3.901", "Si -0.172 -2.357 -3.142", "Si -0.593 -2.438 -0.833", "Si -2.873 -1.957 -0.549", "Si 0.838 -1.021 0.535", "H 0.072 -1.521 1.786", "O 1.511 -0.480 2.165", "O 2.867 0.445 2.199", "O 4.200 -0.739 4.078", "O 1.945 2.630 3.174", "O -0.200 1.084 3.752", "H -3.006 1.828 -4.000", "H -3.668 -0.457 -4.332", "H -4.718 0.617 -1.036", "H -2.237 1.598 1.410", "H -2.120 3.089 -0.465", "H 1.181 2.160 0.330", "H 2.274 0.905 -2.889", "H 0.657 2.665 -3.098", "H -0.209 -0.039 -5.353", "H 1.244 -2.733 -3.428", "H -1.033 -3.303 -3.911", "H -0.415 -3.868 -0.415", "H -3.253 -2.073 0.890", "H -3.755 -2.894 -1.304", "H 2.134 -1.584 0.046", "H 0.289 0.433 3.198", "H 3.396 -0.022 2.935", "H 3.640 -1.387 4.536", "H 4.943 -1.257 3.726", "H 2.526 1.342 2.580", "H 1.056 2.274 3.432", "H -1.021 1.259 3.265", "H 1.772 3.255 2.452"], "the products' complex": ["Si 1.940 -1.675 -3.290", "Si 0.686 -2.419 -1.450", "Si -1.234 -1.085 -1.233", "Si -0.611 1.151 -0.887", "Si 0.641 1.878 -2.738", "Si 2.571 0.562 -2.966", "Si 3.859 0.724 -1.012", "Si 2.614 -0.010 0.841", "Si 1.999 -2.247 0.487", "Si 0.710 1.356 1.049", "H -0.508 0.117 2.597", "O -2.429 2.550 2.841", "O -0.156 1.045 2.438", "O -3.763 -1.317 2.216", "O -1.147 -1.350 2.935", "O -4.152 1.193 1.217", "H 1.131 -1.796 -4.535", "H 3.154 -2.524 -3.450", "H 0.288 -3.843 -1.658", "H -2.066 -1.576 -0.103", "H -2.048 -1.188 -2.477", "H -1.836 1.995 -0.757", "H -0.182 1.779 -3.975", "H 1.023 3.306 -2.559", "H 3.370 1.036 -4.134", "H 4.287 2.135 -0.804", "H 5.087 -0.108 -1.151", "H 3.448 0.094 2.075", "H 1.236 -2.763 1.659", "H 3.220 -3.089 0.344", "H 1.144 2.774 1.181", "H -2.233 3.461 2.576", "H -1.579 2.061 2.730", "H -3.938 -0.416 1.840", "H -4.349 -1.387 2.985", "H -2.102 -1.374 2.662", "H -0.718 -2.066 2.443", "H -3.830 1.271 0.306", "H -3.528 1.743 1.756"], "saddle 3": ["Si 3.160 -2.619 -1.005", "Si 2.361 -1.559 -2.941", "Si 0.239 -2.405 -3.481", "Si -1.236 -2.046 -1.684", "Si -0.419 -3.076 0.261", "Si 1.701 -2.214 0.788", "Si 1.564 0.098 1.172", "Si 0.763 1.176 -0.753", "Si 2.204 0.752 -2.563", "Si -1.327 0.253 -1.250", "H -2.182 0.299 0.141", "O -2.691 0.775 1.215", "O -3.438 1.315 2.791", "O -2.249 3.290 0.520", "O -1.167 1.963 4.063", "O -0.267 3.830 2.295", "H 4.518 -2.101 -0.676", "H 3.270 -4.085 -1.245", "H 3.293 -1.811 -4.078", "H 0.322 -3.867 -3.751", "H -0.289 -1.733 -4.699", "H -2.604 -2.535 -2.013", "H -1.369 -2.835 1.382", "H -0.323 -4.545 0.039", "H 2.213 -2.889 2.016", "H 2.913 0.631 1.507", "H 0.657 0.373 2.318", "H 0.626 2.640 -0.530", "H 1.689 1.437 -3.780", "H 3.549 1.309 -2.248", "H -2.121 1.033 -2.236", "H -2.563 1.746 0.961", "H -3.763 0.430 3.029", "H -2.993 3.873 0.734", "H -1.517 3.563 1.133", "H -2.009 1.665 3.615", "H -0.590 1.184 4.056", "H 0.586 3.546 1.932", "H -0.510 3.138 2.964"]}, "run_times": ["search by a learned potential (OrbMol-v2) plus a model of solvation (39 atoms): 1,348 s on 32 vCPUs (AMD EPYC).", "convergence of saddles, with the descents to their ends, by B3LYP-D4 in C-PCM water, in PySCF, 3 runs (39 atoms): 2,358 to 3,126 s each on 16 vCPUs (AMD EPYC).", "relaxation of the lowest candidates by B3LYP-D4 in C-PCM water, in PySCF, 5 runs (26 to 39 atoms): 52 to 1,548 s each on 16 vCPUs (AMD EPYC).", "vibrations by B3LYP-D4 in C-PCM water, in PySCF, 14 runs (26 to 39 atoms): 543 to 2,113 s each on 32 vCPUs (AMD EPYC, Intel Xeon).", "def2-TZVPD single points in PySCF, in four functionals in SMD water, and in ωB97M-V also in C-PCM and a vacuum, 6 runs (39 atoms): 840 to 1,126 s each on 16 vCPUs (AMD EPYC, Intel Xeon).", "search by a learned potential (OrbMol-v2) plus a model of solvation, 3 runs (13 to 27 atoms): 37 to 121 s each on 16 vCPUs (AMD EPYC).", "relaxation of the lowest candidates by B3LYP-D4 in C-PCM water, in PySCF, 3 runs (3 to 13 atoms): 17 to 130 s each on 4 vCPUs (AMD EPYC).", "vibrations by B3LYP-D4 in C-PCM water, in PySCF, 3 runs (3 to 13 atoms): 7 to 184 s each on 4 vCPUs (AMD EPYC, Intel Xeon).", "search by a learned potential (OrbMol-v2) plus a model of solvation, 2 runs (3 to 4 atoms): 10 to 60 s each on 4 vCPUs (AMD EPYC).", "def2-TZVPD single points in PySCF, in four functionals in SMD water, and in ωB97M-V also in C-PCM and a vacuum, 4 runs (3 to 26 atoms): 18 to 874 s each on 4 vCPUs (AMD EPYC, Intel Xeon).", "def2-TZVPD single points in PySCF, in four functionals in SMD water, and in ωB97M-V also in C-PCM and a vacuum (27 atoms): 688 s on 8 vCPUs (AMD EPYC)."]}